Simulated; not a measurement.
{"formula": "PbCdF4", "space_group": "P4/mmm", "property": "orbital make-up of the electronic states", "method": {"name": "r²SCAN, with Löwdin's projections of the states", "program": "our DFT code", "known_error": "In our tests on 61 crystals, our DFT code and VASP agreed within 0.05 eV on a centre and 1 point on a share nine times in ten, but another choice of orbitals often changes a share by 10 to 60% of itself, and typically moves a centre by 0.1 eV, or by 0.3 for an early metal's d and 0.7 for a metal's p."}, "notes": ["Our DFT code projects the states on free atoms' orbitals, made orthogonal by Löwdin's method, and our own script averages over energy, so counts and shares are approximate.", "A shell's centre is the mean energy of the middle 80% of its filled states, over all its element's atoms, and its marks are the means around their 10% and 90% points. Its count includes its share of the bonds, so a formally empty shell has one too.", "What a shell has below the lowest energy that is counted, as in the 2s bands of N, O and F, is left out, so its count can be short.", "In our tests against measurement (in arXiv:1505.05245 and arXiv:2007.11150), r²SCAN put the d states of Zn and Cd 1.6 to 3.2 eV too high.", "Energies are from the valence-band top, and states are counted down to −12 eV, or −17 for Pb 6s and Cd 4d. A shell may have gaps between its marks, so its centre is a mean and needn't be a level. Weight in a distant band can pull a mark far out, and the centre too.", "The shares of the highest filled and the lowest empty state are means over any states that are degenerate with them. Those within 0.3 eV can differ, since a flatter band nearby can outweigh that state.", "These states are calculated without spin–orbit coupling, which would split Pb 6p.", "The remaining notes are on the crystal's structure and ground state.", "Without spin–orbit coupling, the gap in r²SCAN of a halide of Tl or Pb is typically about 10% too narrow.", "With spin–orbit coupling a gap in r²SCAN is usually too narrow, so it needn't be nearer the real one than the gap without."], "caution": "Some of these results are doubtful; see the notes after them.", "structure": {"cell": {"a": 3.954, "c": 5.757}, "sites": [["Pb", "1a", 0, 0, 0], ["Cd", "1d", 0.5, 0.5, 0.5], ["F", "4i", 0, 0.5, 0.2712]], "relaxed_in": "r²SCAN", "starting_structure": "a calculated one, made by putting other elements into a structure from the Materials Project or the Crystallography Open Database and relaxing it with the learned potential PET-OMat"}, "values": {"filled_shells": {"Pb 6s": {"electrons_per_atom": 1.9, "centre_eV": -4.33, "lower_mark_eV": -6.8, "upper_mark_eV": -0.2}, "Pb 6p": {"electrons_per_atom": 0.7, "centre_eV": -3.45, "lower_mark_eV": -4.8, "upper_mark_eV": -2.7}, "Cd 4d": {"electrons_per_atom": 10.0, "centre_eV": -6.13, "lower_mark_eV": -6.5, "upper_mark_eV": -4.3}, "F 2p": {"electrons_per_atom": 5.7, "centre_eV": -2.87, "lower_mark_eV": -5.0, "upper_mark_eV": -1.6}}, "shares_within_0.3_eV_of_the_valence_band_top_percent": {"F 2p": 62, "Pb 6s": 37, "the rest": 1}, "shares_within_0.3_eV_of_the_conduction_band_bottom_percent": {"Pb 6p": 34, "F 2p": 8, "Pb 6s": 1, "the rest": 58}, "shares_of_the_highest_filled_state_percent": {"F 2p": 65, "Pb 6s": 34, "the rest": 1}, "shares_of_the_lowest_empty_state_percent": {"Pb 6p": 37, "F 2p": 6, "the rest": 58}}, "ground_state": {"method": "r²SCAN", "program": "our DFT code", "energy_above_hull_meV_per_atom": 21, "magnetic_order": "none"}, "notes_on_the_results": {"notes": ["The rest of the states lies in shells that aren't named, such as most elements' outer s, or in no orbital, as between the atoms. At the conduction-band bottom it is so large that the named shells are a poor description. Most metals' empty p shells aren't projected on, so their neighbours' counts and shares take in part of that weight.", "The remaining notes are on the crystal's structure and ground state.", "The crystal's relaxation began in space group I4/mcm with 12 atoms in the primitive cell, and ended within 0.03 Å of the higher symmetry of space group P4/mmm."]}, "run_times": {"this_property": ["Our DFT code, r²SCAN single point with density of states (6 atoms, 245 k-points, 1,960-point k-mesh for the density of states): 7 s on 4 vCPUs (AMD EPYC)."]}}